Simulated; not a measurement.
{"formula": "TlInF6", "space_group": "P-31c", "property": "band gap", "method": {"name": "HSE06, without phonons or spin–orbit coupling, but for the values that name the coupling", "program": "dft"}, "notes": ["The change that spin–orbit coupling makes to the gap is from HSE06 made self-consistent with it."], "structure": {"cell": {"a": 5.223, "c": 10.137}, "sites": [["Tl", "2b", 0, 0, 0], ["In", "2c", "1/3", "2/3", 0.25], ["F", "12i", 0.0184, 0.3414, 0.1281]], "relaxed_in": "r²SCAN", "starting_structure": "a calculated one from the Alexandria database"}, "values": {"band_gap_eV": 4.66, "gap_type": "direct", "valence_top_at": "Γ", "conduction_bottom_at": "Γ", "least_direct_gap_eV": 4.66, "band_gap_with_spin_orbit_eV": 4.64, "least_direct_gap_with_spin_orbit_eV": 4.64}, "ground_state": {"method": "r²SCAN", "program": "dft", "energy_above_hull_meV_per_atom": 24, "band_gap_eV": 3.44, "band_gap_with_spin_orbit_eV": 3.42, "magnetic_order": "none"}, "notes_on_the_results": {"on_the_method": {"known_error": "In our tests on ten ionic halides to which it gave 4 to 6 eV, HSE06 was 1.1 to 2.6 eV narrower than the measured band gap."}}, "run_times": {"this_property": ["HSE06 single point with band energies (16 atoms, 32 k-points, bands at 1 k-point): 10 s on 16 vCPUs (Intel Xeon).", "HSE06 single point (16 atoms, 32 k-points): 20 s on 16 vCPUs (Intel Xeon).", "HSE06+SOC single point (16 atoms, 32 k-points): 62 s on 16 vCPUs (Intel Xeon).", "Together these used 25 vCPU-minutes."]}}